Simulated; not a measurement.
{"formula": "CuMoTeO6", "space_group": "P-42_1m", "property": "magnetic ordering temperature, exchange couplings and magnons", "method": {"name": "r²SCAN+U+rVV10 (U = 3 eV on Cu and 2.7 eV on Mo) fit to collinear orders' energies, with a classical Monte Carlo", "program": "The DFT code and UppASD 6.0.2", "known_error": "Our tests had too few crystals with such spins to give its error."}, "notes": ["These values belong to the calculated collinear order, which may well not be the real one, and another order would have others.", "The couplings are from the energies of collinear orders, with the relaxed crystal held. 13 runs were made, in cells of up to 36 atoms. The k-meshes have 24 to 75 points.", "Without a U, this fit gave KCuF₃ five times its measured temperature, so with spins on Cu its temperatures may be far too high.", "The model leaves out anisotropy, which can hold a collinear order against a small gain.", "The Curie–Weiss temperature is much rougher than an ordering temperature, and can have the wrong sign where couplings compete.", "A coupling's neighbours are the number of such pairs that an atom of its first site has, on average.", "With the same couplings, quantum spins S would have mean-field and Curie–Weiss temperatures (S + 1)/S times as large as these classical ones.", "With a U the couplings and magnons may still be too strong. Classical spins order too low, which can hide that in the temperature.", "The values leave out spin–orbit coupling.", "The remaining notes are on the crystal's structure and ground state.", "In our tests on ten oxides and oxychlorides of divalent Cu, the gap in r²SCAN with a U missed measured ones by 0.4 eV on average, and was from 1.0 too narrow to 0.4 too wide.", "r²SCAN+U+rVV10 can choose the wrong magnetic order, or give one to a crystal that really has none."], "caution": "Some of these results are doubtful; see the notes after them.", "values": {"curie_temperature_K": null, "mean_field_temperature_K": 27, "curie_weiss_temperature_K": 27, "model_keeps_the_order": false, "magnon_bandwidth_meV": null, "mean_spins_with_what_they_induce_μB": {"Cu": 1.0}, "chief_couplings": [{"pair": "Cu–Cu", "distance_Å": 3.63, "neighbours": 4, "J_meV": 2.19}, {"pair": "Cu–Cu", "distance_Å": 5.14, "neighbours": 4, "J_meV": -0.48}, {"pair": "Cu–Cu", "distance_Å": 7.26, "neighbours": 4, "J_meV": 0.03}, {"pair": "Cu–Cu", "distance_Å": 8.76, "neighbours": 2, "J_meV": -0.01}]}, "structure": {"cell": {"a": 5.136, "c": 8.761}, "sites": [["Cu", "2a", 0, 0, 0], ["Mo", "2c", 0, 0.5, 0.3161], ["Te", "2c", 0, 0.5, 0.7578], ["O", "4e", 0.1907, 0.6907, 0.4313], ["O", "4e", 0.2824, 0.7824, 0.7923], ["O", "4e", 0.3033, 0.8033, 0.0959]], "relaxed_in": "r²SCAN+U+rVV10 (U = 3 eV on Cu and 2.7 eV on Mo)", "starting_structure": "a calculated one from the Open Quantum Materials Database"}, "ground_state": {"method": "r²SCAN+U+rVV10", "program": "dft", "energy_above_hull_meV_per_atom": 58, "magnetic_order": "ferromagnetic", "kind_of_order_is_decided_in_this_method": false}, "notes_on_the_results": {"notes": ["They are fitted to E = −Σ J e·e over pairs of unit vectors, so a positive J favours parallel spins. There are 4 couplings, out to 8.8 Å, which take in those of longer bonds. The fit misses the energies by 0.00 meV per spin, where those energies span 8.8 meV per spin.", "All of one atom's couplings add up to: Cu +6.94 meV.", "Cooled in UppASD, the model ends in another collinear order, 0.03 meV per spin below this order. That gain is 0.8% of the cooled state's energy. In that state the Cu–Cu pairs at 8.76 Å that are parallel in this order have a mean cosine of −1.00.", "In a classical Monte Carlo (UppASD) the cooled state orders at 12 K, against 27 K in mean field. Since that state isn't the collinear order that was calculated, only the mean-field figure, which is nearly the same for both, is given as a value. In one direction its order has next to no stiffness, since its layers or chains are hardly coupled or since couplings cancel, and a lone layer or chain of such spins never quite orders. So the Monte Carlo's figure is only an estimate: the temperature at which the order spreads across the finite sample that was simulated, or across one of its layers. Whether and where the real crystal orders would depend on its anisotropy and on quantum fluctuations, which are left out.", "The remaining notes are on the crystal's structure and ground state.", "The magnetic order is undecided, since the lowest states are too close to rank with confidence."]}, "run_times": {"this_property": ["r²SCAN+U+rVV10 single point, 12 runs (spin-polarised): from 13 s (18 atoms, 75 k-points) to 35 s (36 atoms, 36 k-points) on 16 vCPUs, summing to 5.6 min.", "r²SCAN+U+rVV10 single point (18 atoms, 75 k-points, spin-polarised): 48 s on 4 vCPUs (Intel Xeon).", "UppASD, classical Heisenberg Monte Carlo temperature scan with the model's ground state (2 spins and 14 couplings per cell, supercells of some thousands of spins): 46 s on 16 vCPUs (Intel Xeon).", "Together these used 1.7 vCPU-hours."]}}